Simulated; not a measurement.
{"molecule": "CuCl(NH2)", "what": "How amidochlorocopper ionises, takes up an electron and breaks into ions, in the gas", "formula": "H2ClCuN", "ligands": {"NH2": "amido"}, "about": "Each species is calculated as one molecule in vacuum, in its lowest form found. Molecules are chosen to fill series, and some have never been made.", "series": ["The ions of MCl(NH2), in the gas", "The ions of Cu(NH2)X, in the gas", "The ions of CuClX, in the gas", "The ions of CuCl₂₋ₙ(NH2)ₙ, in the gas", "Ions by the loss of Cl from MCl(NH2), in the gas", "Ions by the loss of X from Cu(NH2)X, in the gas", "Ions by the loss of Cl from CuClX, in the gas", "Ions by the loss of NH2 from MCl(NH2), in the gas", "Ions by the loss of NH2 from Cu(NH2)X, in the gas", "Ions by the loss of X from CuClX, in the gas"], "method": {"program": "PySCF 2.15.1, with density fitting. Our own code converges most of its orbitals, by direct minimisation, moves the atoms, and does some of its sums in a faster order.", "structures": "Relaxed in ωB97X-D3(BJ) and def2-TZVP (def2-SVP on C and H past 12 atoms), with core potentials beyond Kr, and with diffuse s and p functions for an anion. Differences of its forces gave the harmonic vibrations. Hirshfeld's charges and spins rest on spherical, spin-restricted Hartree–Fock atoms in their ground configurations, with fractional fillings.", "search": "A neutral's shapes, conformers and spins were searched with the learned potential OrbMol-v2, and then with DFT. Each ion was relaxed in its likely spins, first in def2-SVP, from the neutral's structure, from forms that the potential proposed and, with up to 8 atoms, from stretched and bent ones. It's the lowest form that any start reached, even if its bonds changed. Other isomers weren't searched for, and may lie lower.", "energies": "Differences of single points on those structures, with all electrons and scalar relativity (X2C), in x2c-TZVPPall with diffuse s, p and d functions (on H, x2c-TZVPall with a diffuse s). Each electronic state is the lowest found in ωB97X-D3(BJ), and the other methods start from it. Open shells are unrestricted, and so is a singlet where that was found to lower it. The main method is ωB97M-V, whose VV10 term is added after convergence, and B2GP-PLYP is a double hybrid. Each species has the spin that is lowest in ωB97M-V, unless all three other functionals put another lower. PBE0, and r²SCAN more so, tend to spread a hole or an extra electron too widely, which makes such ions too stable. An anion counts only if it holds its electron, in ωB97M-V and at its own structure, since the energy of one that doesn't depends on the basis.", "CCSD(T)": "On BHandHLYP's determinant of the same state, in x2c-QZVPPall with diffuse s to f functions (on H, x2c-TZVPPall with diffuse s and p). The empty orbitals are cut to the natural ones with fillings over about 10⁻⁴, and MP2 adds the rest. The valence is correlated, with the outer core of groups 1 to 12 and the filled d shell of groups 13 and 14. It isn't extrapolated to a complete basis.", "shared_terms": "Every method's value includes the same spin–orbit shift, from two-component X2C with Boettger's screening, in a split-valence basis, with 30% exact and 70% non-collinear Slater exchange, whose spin part is scaled where a transition metal's spin would otherwise change. In tests that scaling itself lowered a state by up to 0.14 eV (2% of an ionisation energy), and which states had it isn't recorded. The shift can also miss much of a degenerate level's lowering, which matters most in small radicals of heavy metals. Adiabatic values and thresholds are for 0 K, with the same unscaled zero-point energies. Vertical ones have none. An affinity is positive where the anion lies below the neutral.", "neutrals_whose_search_was_refined_in_PBE0-D3(BJ)_in_dft": ["Cu(NH2)", "CuCl", "NH2"]}, "checks_against_measurements": ["On 24 measured vertical ionisation energies of transition metals' compounds (d⁰ and d¹⁰ halides and oxides, metallocenes and two carbonyls), ωB97M-V is off by a mean of 0.22 eV (2.3%), which passes the limit of 5% that was set beforehand, as do its trends. It had no case like this one, so this counts as unchecked.", "On 23 measured adiabatic ionisation energies of transition metals' compounds (small oxides, carbonyls, Cp compounds and three monofluorides), ωB97M-V is off by a mean of 0.22 eV (2.9%), which passes the limit of 5% that was set beforehand, as do its trends. It had no case like this one, so this counts as unchecked.", "On 36 measured adiabatic electron affinities of transition metals' compounds (mostly oxides and carbonyls, with only two halides), ωB97M-V is off by a mean of 0.20 eV (9.8%), which passes the limit of 12% that was set beforehand, as do its trends. It had no case like this one, so this counts as unchecked.", "On 14 measured vertical detachment energies (two thirds of them of metal halides' closed-shell anions), ωB97M-V is off by a mean of 0.13 eV (2.7%), but that is too few to judge. It gave no value for 1 more. Its mean signed error is -2.0%, and its largest is 0.22 eV. Its differences between related molecules are 17% off, and 5 of the 5 that are clearly not zero have the right sign. The other methods' mean errors are PBE0-D3(BJ) 11.1% on 14, r²SCAN-D4 15.0% on 14, B2GP-PLYP-D3(BJ) 5.4% on 14, CCSD(T) 1.2% on 14.", "On 16 measured thresholds of dissociative ionisation (of halomethanes, three hydrides and three carbonyls), ωB97M-V is off by a mean of 0.25 eV (2.1%), which passes the limit of 3% that was set beforehand, as do its trends. It had no case like this one, so this counts as unchecked.", "Vertical affinities and the other thresholds have no check of their own."], "check_of_the_search": "120 of these molecules, of up to 25 atoms, were drawn at random and calculated again from other starts, with twice the search. Of 63 main-group ones, 59 kept their ionisation energies and adiabatic affinity within 0.05 eV (about 0.5% of an ionisation energy), and in 1 a value changed by over 0.2 eV or only one search found the ion. Of 57 with a transition metal, 54 kept their ionisation energies and adiabatic affinity within 0.05 eV (about 0.5% of an ionisation energy), and in none a value changed by over 0.2 eV or only one search found the ion.", "check_in_a_second_code": "Psi4 1.11 repeated ωB97M-V's single points for 56 small molecules drawn at random, from its own first guess and with no search for the electronic state. Of 99 adiabatic ionisation energies and affinities, 88 agree within 0.02 eV (about 0.2% of an ionisation energy, or 1% of an affinity), and 9 differ by over 0.1 eV. In 8 of those Psi4's total energies are the higher, as they would be if it stopped in a higher state. The median difference is 0.3 meV. ", "doubts": ["Some of these results are doubtful; see the notes after them."], "ionisation": {"vertical_ionisation_energy": {"eV": {"ωB97M-V": 9.85, "PBE0-D3(BJ)": 9.77, "r²SCAN-D4": 9.71, "B2GP-PLYP-D3(BJ)": 9.92, "CCSD(T)": 9.92}, "agreement": "They agree on its sign, and span 0.21 eV (2% of ωB97M-V's)."}, "adiabatic_ionisation_energy": {"the_ion_is": "rearranged", "eV": {"ωB97M-V": 9.04, "PBE0-D3(BJ)": 9.26, "r²SCAN-D4": 9.92, "B2GP-PLYP-D3(BJ)": 8.35, "CCSD(T)": 9.05}, "agreement": "They agree on its sign, and span 1.57 eV (17% of ωB97M-V's).", "of_which_eV": {"zero-point": 0.11, "spin–orbit": 0.0}}, "the_ion's_relaxation_from_the_neutral's_structure_in_ωB97M-V_eV": -0.92, "the_orbital_that_is_emptied_in_ωB97M-V": {"percent_on": {"Cl 3p": 63, "Cu 3d": 34}, "rms_radius_Å": 1.5, "note": "One of the two states is a broken-symmetry singlet, which can make this orbital too local.", "without_that_electron_it_is_a": "singlet"}, "notes": ["CuCl(NH2)⁺ has 1 new Cl–N contact at a bonding distance (1.74 Å).", "A spectrum is unlikely to show the adiabatic value, since that form is so unlike the neutral, and a barrier may lie between them.", "In the search's def2-SVP, the lowest form with the neutral's bonds is a singlet 1.0 eV higher, which may not be a minimum."]}, "attachment": {"vertical_electron_affinity": {"eV": {"ωB97M-V": 2.58, "PBE0-D3(BJ)": 2.37, "r²SCAN-D4": 2.21, "B2GP-PLYP-D3(BJ)": 3.49, "CCSD(T)": 2.79}, "agreement": "They agree on its sign, and span 1.28 eV (50% of ωB97M-V's).", "of_which_eV": {"spin–orbit": 0.0}}, "adiabatic_electron_affinity": {"eV": {"ωB97M-V": 2.7, "PBE0-D3(BJ)": 2.49, "r²SCAN-D4": 2.31, "B2GP-PLYP-D3(BJ)": 3.58, "CCSD(T)": 2.87}, "agreement": "They agree on its sign, and span 1.27 eV (47% of ωB97M-V's).", "of_which_eV": {"zero-point": 0.02, "spin–orbit": 0.0}}, "anion's_vertical_detachment_energy": {"eV": {"ωB97M-V": 3.09, "PBE0-D3(BJ)": 2.88, "r²SCAN-D4": 2.72, "B2GP-PLYP-D3(BJ)": 4.1, "CCSD(T)": 3.36}, "agreement": "They agree on its sign, and span 1.38 eV (45% of ωB97M-V's).", "of_which_eV": {"spin–orbit": -0.01}}, "the_ion's_relaxation_from_the_neutral's_structure_in_ωB97M-V_eV": -0.1, "the_extra_electron's_orbital_in_the_relaxed_anion_in_ωB97M-V": {"percent_on": {"N 2p": 44, "Cu 3d": 43, "Cu 4s": 5, "Cl 3p": 4}, "rms_radius_Å": 1.6, "without_that_electron_it_is_a": "doublet"}}, "breaking": {"a_threshold_is": "The least energy that an electron has to bring, for two parts at rest in their lowest forms. An ion can appear later than that, since no barrier or rate of breaking is calculated, and attachment happens only at the molecule's resonances, which aren't calculated either. A negative threshold means that the step gives out energy. To break a bond into neutrals or an ion pair, an electron usually has to excite the molecule first, which can take several eV more than the energy given. Only the breaks that are listed were calculated, and another, such as one within a ligand or the loss of H2 or HX, may need less.", "breaks": [{"parts": [{"species": "Cu(NH2)", "name": "amidocopper", "spins": {"Cu(NH2)": "singlet", "Cu(NH2)⁺": "doublet", "Cu(NH2)⁻": "doublet"}, "in_ωB97M-V_eV": {"adiabatic ionisation energy": 7.88, "adiabatic electron affinity": 0.62}}, {"species": "Cl", "name": "chlorine atom", "spins": {"Cl": "doublet", "Cl⁺": "triplet", "Cl⁻": "singlet"}, "in_ωB97M-V_eV": {"adiabatic ionisation energy": 12.99, "adiabatic electron affinity": 3.59}}], "thresholds": [{"bond dissociation energy at 0 K": "CuCl(NH2) → Cu(NH2) + Cl", "eV": {"ωB97M-V": 3.5, "PBE0-D3(BJ)": 3.65, "r²SCAN-D4": 4.0, "B2GP-PLYP-D3(BJ)": 2.61, "CCSD(T)": 3.4}, "agreement": "They agree on its sign, and span 1.39 eV (40% of ωB97M-V's).", "of_which_eV": {"zero-point": -0.04, "spin–orbit": -0.04}}, {"dissociative ionisation": "e⁻ + CuCl(NH2) → Cu(NH2)⁺ + Cl + 2 e⁻", "eV": {"ωB97M-V": 11.37, "PBE0-D3(BJ)": 11.5, "r²SCAN-D4": 11.92, "B2GP-PLYP-D3(BJ)": 10.56, "CCSD(T)": 11.34}, "agreement": "They agree on its sign, and span 1.36 eV (12% of ωB97M-V's).", "of_which_eV": {"zero-point": -0.06, "spin–orbit": -0.04}, "dissociation_energy_of_CuCl(NH2)⁺_into_these_in_ωB97M-V_eV": 2.34}, {"dissociative ionisation": "e⁻ + CuCl(NH2) → Cu(NH2) + Cl⁺ + 2 e⁻", "eV": {"ωB97M-V": 16.48, "PBE0-D3(BJ)": 16.62, "r²SCAN-D4": 17.03, "B2GP-PLYP-D3(BJ)": 15.49, "CCSD(T)": 16.3}, "agreement": "They agree on its sign, and span 1.54 eV (9% of ωB97M-V's).", "of_which_eV": {"zero-point": -0.04, "spin–orbit": -0.01}, "dissociation_energy_of_CuCl(NH2)⁺_into_these_in_ωB97M-V_eV": 7.44}, {"dissociative attachment": "e⁻ + CuCl(NH2) → Cu(NH2)⁻ + Cl", "eV": {"ωB97M-V": 2.87, "PBE0-D3(BJ)": 2.92, "r²SCAN-D4": 3.15, "B2GP-PLYP-D3(BJ)": 1.94, "CCSD(T)": 2.7}, "agreement": "They agree on its sign, and span 1.21 eV (42% of ωB97M-V's).", "of_which_eV": {"zero-point": -0.07, "spin–orbit": -0.04}, "dissociation_energy_of_CuCl(NH2)⁻_into_these_in_ωB97M-V_eV": 5.57}, {"dissociative attachment": "e⁻ + CuCl(NH2) → Cu(NH2) + Cl⁻", "eV": {"ωB97M-V": -0.09, "PBE0-D3(BJ)": 0.13, "r²SCAN-D4": 0.43, "B2GP-PLYP-D3(BJ)": -0.9, "CCSD(T)": -0.13}, "agreement": "They disagree on its sign, and span 1.33 eV (1478% of ωB97M-V's).", "of_which_eV": {"zero-point": -0.04, "spin–orbit": 0.0}, "dissociation_energy_of_CuCl(NH2)⁻_into_these_in_ωB97M-V_eV": 2.61}, {"ion pair": "e⁻ + CuCl(NH2) → Cu(NH2)⁺ + Cl⁻ + e⁻", "eV": {"ωB97M-V": 7.79, "PBE0-D3(BJ)": 7.98, "r²SCAN-D4": 8.35, "B2GP-PLYP-D3(BJ)": 7.05, "CCSD(T)": 7.82}, "agreement": "They agree on its sign, and span 1.30 eV (17% of ωB97M-V's).", "of_which_eV": {"zero-point": -0.06, "spin–orbit": 0.0}}]}, {"parts": [{"species": "CuCl", "name": "copper monochloride", "spins": {"CuCl": "singlet", "CuCl⁺": "doublet", "CuCl⁻": "doublet"}, "in_ωB97M-V_eV": {"adiabatic ionisation energy": 10.04, "adiabatic electron affinity": 1.28}}, {"species": "NH2", "name": "amino radical", "spins": {"NH2": "doublet", "NH2⁺": "triplet", "NH2⁻": "singlet"}, "in_ωB97M-V_eV": {"adiabatic ionisation energy": 11.11, "adiabatic electron affinity": 0.67}}], "thresholds": [{"bond dissociation energy at 0 K": "CuCl(NH2) → CuCl + NH2", "eV": {"ωB97M-V": 2.27, "PBE0-D3(BJ)": 2.42, "r²SCAN-D4": 2.81, "B2GP-PLYP-D3(BJ)": 1.5, "CCSD(T)": 2.3}, "agreement": "They agree on its sign, and span 1.31 eV (58% of ωB97M-V's).", "of_which_eV": {"zero-point": -0.15, "spin–orbit": 0.0}}, {"dissociative ionisation": "e⁻ + CuCl(NH2) → CuCl⁺ + NH2 + 2 e⁻", "eV": {"ωB97M-V": 12.32, "PBE0-D3(BJ)": 12.37, "r²SCAN-D4": 12.64, "B2GP-PLYP-D3(BJ)": 11.62, "CCSD(T)": 12.44}, "agreement": "They agree on its sign, and span 1.02 eV (8% of ωB97M-V's).", "of_which_eV": {"zero-point": -0.15, "spin–orbit": -0.05}, "dissociation_energy_of_CuCl(NH2)⁺_into_these_in_ωB97M-V_eV": 3.28}, {"dissociative ionisation": "e⁻ + CuCl(NH2) → CuCl + NH2⁺ + 2 e⁻", "eV": {"ωB97M-V": 13.38, "PBE0-D3(BJ)": 13.52, "r²SCAN-D4": 13.89, "B2GP-PLYP-D3(BJ)": 12.58, "CCSD(T)": 13.43}, "agreement": "They agree on its sign, and span 1.31 eV (10% of ωB97M-V's).", "of_which_eV": {"zero-point": -0.21, "spin–orbit": 0.0}, "dissociation_energy_of_CuCl(NH2)⁺_into_these_in_ωB97M-V_eV": 4.34}, {"dissociative attachment": "e⁻ + CuCl(NH2) → CuCl⁻ + NH2", "eV": {"ωB97M-V": 1.0, "PBE0-D3(BJ)": 1.03, "r²SCAN-D4": 1.25, "B2GP-PLYP-D3(BJ)": 0.17, "CCSD(T)": 0.97}, "agreement": "They agree on its sign, and span 1.08 eV (108% of ωB97M-V's).", "of_which_eV": {"zero-point": -0.16, "spin–orbit": 0.0}, "dissociation_energy_of_CuCl(NH2)⁻_into_these_in_ωB97M-V_eV": 3.7}, {"dissociative attachment": "e⁻ + CuCl(NH2) → CuCl + NH2⁻", "eV": {"ωB97M-V": 1.6, "PBE0-D3(BJ)": 1.88, "r²SCAN-D4": 2.28, "B2GP-PLYP-D3(BJ)": 0.85, "CCSD(T)": 1.58}, "agreement": "They agree on its sign, and span 1.43 eV (89% of ωB97M-V's).", "of_which_eV": {"zero-point": -0.16, "spin–orbit": 0.0}, "dissociation_energy_of_CuCl(NH2)⁻_into_these_in_ωB97M-V_eV": 4.31}, {"ion pair": "e⁻ + CuCl(NH2) → CuCl⁺ + NH2⁻ + e⁻", "eV": {"ωB97M-V": 11.65, "PBE0-D3(BJ)": 11.83, "r²SCAN-D4": 12.11, "B2GP-PLYP-D3(BJ)": 10.98, "CCSD(T)": 11.72}, "agreement": "They agree on its sign, and span 1.13 eV (10% of ωB97M-V's).", "of_which_eV": {"zero-point": -0.16, "spin–orbit": -0.05}}]}], "notes": ["In ωB97M-V the lowest dissociative ionisation here is e⁻ + CuCl(NH2) → Cu(NH2)⁺ + Cl + 2 e⁻, at 11.37 eV. It's the lowest in the other methods too.", "In ωB97M-V the lowest dissociative attachment here is e⁻ + CuCl(NH2) → Cu(NH2) + Cl⁻, at -0.09 eV. It's the lowest in the other methods too."]}, "structures": [{"species": "CuCl(NH2)", "spin": "doublet", "⟨S²⟩_in_ωB97M-V": 0.76, "starts_relaxed": {"by the learned potential": 24, "by DFT": 5}, "in_ωB97X-D3(BJ)": {"parts": [{"part": "Cu", "count": 1, "Hirshfeld_charge_e": 0.45, "Hirshfeld_spin": 0.39}, {"part": "Cl", "count": 1, "distances_Å": {"Cu–Cl": 2.084}, "Hirshfeld_charge_e": -0.42, "Hirshfeld_spin": 0.06}, {"part": "NH2", "count": 1, "distances_Å": {"Cu–N": 1.781}, "Hirshfeld_charge_e": -0.04, "Hirshfeld_spin": 0.56}], "angles_degrees": {"Cl–Cu–N": [180]}, "zero_point_energy_eV": 0.696, "harmonic_wavenumbers_cm⁻¹": "95 136 393 582 618 660 1574 3540 3631", "atoms_Å": "Cu 0.000 0.000 0.000; Cl 0.565 -1.186 -1.617; N -0.480 1.018 1.380; H -1.274 1.648 1.401; H -0.001 1.064 2.273"}}, {"species": "CuCl(NH2)⁺", "spin": "singlet", "spins_relaxed": ["singlet", "triplet"], "starts_relaxed": {"by the learned potential": 22, "by DFT": 6}, "in_ωB97X-D3(BJ)": {"parts": [{"part": "Cu", "count": 1, "Hirshfeld_charge_e": 0.68}, {"part": "Cl", "count": 1, "distances_Å": {"Cu–Cl": 2.998}, "Hirshfeld_charge_e": 0.12}, {"part": "NH2", "count": 1, "distances_Å": {"Cu–N": 1.971}, "Hirshfeld_charge_e": 0.2}], "angles_degrees": {"Cl–Cu–N": [34]}, "zero_point_energy_eV": 0.805, "harmonic_wavenumbers_cm⁻¹": "120 422 605 782 1197 1203 1620 3483 3548", "atoms_Å": "Cu 0.000 0.000 0.000; Cl -1.516 -0.478 2.542; N 0.009 -0.831 1.788; H 0.098 -1.846 1.783; H 0.729 -0.476 2.416"}}, {"species": "CuCl(NH2)⁻", "spin": "singlet", "spins_relaxed": ["singlet", "triplet"], "starts_relaxed": {"by the learned potential": 22, "by DFT": 6}, "in_ωB97X-D3(BJ)": {"parts": [{"part": "Cu", "count": 1, "Hirshfeld_charge_e": 0.1}, {"part": "Cl", "count": 1, "distances_Å": {"Cu–Cl": 2.163}, "Hirshfeld_charge_e": -0.58}, {"part": "NH2", "count": 1, "distances_Å": {"Cu–N": 1.874}, "Hirshfeld_charge_e": -0.51}], "angles_degrees": {"Cl–Cu–N": [177]}, "zero_point_energy_eV": 0.676, "harmonic_wavenumbers_cm⁻¹": "135 141 316 486 555 680 1557 3481 3557", "atoms_Å": "Cu 0.000 0.000 0.000; Cl 0.497 -1.333 -1.629; N -0.370 1.212 1.380; H -1.343 1.508 1.396; H -0.197 0.824 2.303"}}], "notes_on_the_results": {"doubts": ["The double hybrid lies 1.00 eV outside the other functionals' range for the anion's vertical detachment energy (and over 0.6 eV for the adiabatic ionisation energy, the adiabatic electron affinity, the vertical electron affinity and 12 thresholds). Either side may be wrong, as where one determinant describes a species badly.", "In ωB97M-V, CuCl(NH2)⁺ at the neutral's structure is a mixture of spins (⟨S²⟩ is 0.89, against 0.00 for a pure singlet), and no energy is corrected for that.", "In B2GP-PLYP-D3(BJ), CuCl(NH2)⁺ at the neutral's structure slid away from the electronic state that it started in.", "The run of CuCl(NH2)⁺ at the neutral's structure with spin–orbit coupling didn't converge in its own spin, so its values lack that shift.", "In B2GP-PLYP-D3(BJ), CuCl(NH2) at the anion's structure slid away from the electronic state that it started in."]}, "run_times": ["search over shapes, conformers and spins, with the learned potential OrbMol-v2 (5 atoms): 18 s on 4 vCPUs (AMD EPYC).", "ωB97X-D3(BJ) relaxations of a neutral species, with its vibrations, and its single points in four functionals and with spin–orbit coupling, and its ions at that structure, its Hartree–Fock orbitals and its dipole in small fields, in PySCF, 5 runs (1 to 5 atoms): 20 to 502 s each on 4 vCPUs (AMD EPYC, Intel Xeon).", "CCSD(T) in a quadruple-zeta basis, in PySCF, 6 runs (5 atoms): 72 to 578 s each on 16 vCPUs (AMD EPYC, Intel Xeon).", "search over the ions' shapes, conformers and spins, with the learned potential OrbMol-v2, 3 runs (3 to 5 atoms): 12 to 16 s each on 4 vCPUs (AMD EPYC).", "ωB97X-D3(BJ) relaxations of a cation, with its vibrations, and its single points in four functionals and with spin–orbit coupling, in PySCF, 5 runs (1 to 5 atoms): 14 to 158 s each on 4 vCPUs (AMD EPYC).", "ωB97X-D3(BJ) relaxations of an anion, with its vibrations, and its single points in four functionals and with spin–orbit coupling, in PySCF, 5 runs (1 to 5 atoms): 13 to 305 s each on 4 vCPUs (AMD EPYC).", "CCSD(T) in a quadruple-zeta basis, in PySCF, 6 runs (2 to 4 atoms): 75 to 165 s each on 8 vCPUs (AMD EPYC, Intel Xeon).", "CCSD(T) in a quadruple-zeta basis, in PySCF, 6 runs (1 to 3 atoms): 6 to 10 s each on 4 vCPUs (AMD EPYC).", "a repeat of two charges' ωB97M-V single points, for the orbital between them, in PySCF (5 atoms): 73 s on 4 vCPUs (Intel Xeon)."]}